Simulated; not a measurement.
{"formula": "NbRu6Ga5", "space_group": "Cmmm", "property": "Bader charges", "method": {"name": "r²SCAN, with Bader's analysis of the density", "program": "our DFT code", "known_error": "In our tests on over 100 crystals, our DFT code's and VASP's mean charges of an element differed by 0.01 e in the median, and by about 0.3 e at most, in perchlorates, where our DFT code's match a calculation with all the electrons."}, "notes": ["Sites are numbered by element in the order of the structure's list, and are given only where an element's atoms differ by 0.05 e or more.", "A Bader charge is not an oxidation state: in a salt it's usually smaller, and in an alloy it also counts how the atoms share the space.", "Our own script averages the atoms' charges, and gives any maximum of the density on a bond between two like atoms of a non-metal or metalloid to those atoms.", "Electrons between the atoms, as in an electride, count as an atom's unless the density has a maximum there."], "structure": {"cell": {"a": 4.287, "b": 12.785, "c": 6.059}, "sites": [["Nb", "2a", 0, 0, 0], ["Ru", "4l", 0, 0.5, 0.2584], ["Ru", "8n", 0, 0.1704, 0.2521], ["Ga", "2d", 0, 0, 0.5], ["Ga", "4i", 0, 0.3367, 0], ["Ga", "4j", 0, 0.3351, 0.5]], "relaxed_in": "r²SCAN", "starting_structure": "a calculated one from the Alexandria database"}, "values": {"mean_charges_e": {"Nb": 1.39, "Ru": -0.64, "Ga": 0.49}, "charges_of_unlike_sites_e": {"Ru1": -0.71, "Ru2": -0.6, "Ga1": 0.46, "Ga2": 0.46, "Ga3": 0.52}, "mean_basin_volumes_Å3": {"Nb": 11.9, "Ru": 16.4, "Ga": 11.1}}, "ground_state": {"method": "r²SCAN", "program": "our DFT code", "energy_above_hull_meV_per_atom": 0, "magnetic_order": "none"}, "run_times": {"this_property": ["Our DFT code, r²SCAN single point with Bader charges (12 atoms, 540 k-points): 66 s on 4 vCPUs (Intel Xeon)."]}}